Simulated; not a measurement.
{"material": "amorphous SiO₂/largely crystalline HfO₂ with an oxide layer of 50% Ge and 50% Pm", "family": "dipole layers between amorphous silica and largely crystalline hafnia", "design": {"dopant": "Pm", "codopant": "Ge", "share": 50}, "added_cations_1e14_per_cm2": {"Ge": 3.63, "Pm": 3.63}, "method": "Learned potentials made this structure. NEP89 quenched the two films, and PET-MAD relaxed them, and then, with every mass set to 25 u, melted the middle of the stack at 5000 K, held it at 3200 K for 4.5 ps, cooled it to 1400 K in 9 ps and then to 100 K, and relaxed it. r²SCAN in our DFT code at 500 eV (PAW, Γ point, dipole correction) then relaxed it for up to 12 steps, towards 0.12 eV/Å. Atoms tagged 0 stayed where the potentials put them, and those tagged 2 moved as one body. The undoped stacks' and crystalline oxides' values were calculated beforehand in our DFT code, with the same PAW files. A threshold shift is the vacuum step of a blank, which is the same stack with a layer of HfO₂, less this stack's. The learned potential is poor for open 4f shells, so it melted La in place of Pm, and only the DFT relaxation tells the two apart. There Pm is trivalent, with its 4f electrons held in the core, so their levels are left out of the gap.", "check_against_measurements": "This method missed its check: for six elements, differences between mean shifts were 0.32 V off, where 0.25 was allowed and predicting no change gives 0.44. That supports a large change's direction, and not its size. The other quantities are unchecked. No measured shift was compared for Ge. No measured shift was compared for Pm.", "limits": "There is no silicon channel, gate metal or fixed charge, and the layer was put at the interface by hand. The potentials have no explicit long-range electrostatics. PET-MAD's energies favour large dipoles more than r²SCAN's do, so it probably exaggerates differences between layers. The slab's free faces can set its gap. The melt's height is fixed by an assumed volume for each oxide, which the added thickness mostly repeats.", "note": "This is one small glass. Its step scatters from glass to glass by 0.6 to 1.2 V, depending on the layer, so only the mean of many is a prediction. A state's shares are as our DFT code divides it among the atoms, and another division would give other shares.", "caution": "Some of these results are doubtful; see the notes after them.", "zero_of_the_shifts": "The blank only adds HfO₂ to HfO₂, which should shift nothing, yet its vacuum step lies 0.26 ± 0.05 V from that of the stack with no layer, for an unknown cause. So the zero of these shifts is unsure by about that much, and those from the blank were mostly more negative than the measured ones. This layer's mean shift is negative from the blank and positive from the stack with no layer, so the calculation doesn't show which way it moves a threshold.", "threshold_shift_of_all_cells_V": {"mean": -0.233, "standard_error": 0.072, "cells": 126, "mean_from_the_stack_with_no_layer": 0.036}, "r2SCAN": {"vacuum_step_hafnia_less_silica_eV": -1.185, "slab_gap_eV": 3.857, "highest_filled_state_shares": {"O": 0.93, "Si": 0.0, "Hf": 0.07, "Pm": 0.0, "Ge": 0.0}, "lowest_empty_state_shares": {"O": 0.44, "Si": 0.0, "Hf": 0.54, "Pm": 0.01, "Ge": 0.01}, "threshold_shift_V": 0.159, "largest_force_left_eV_per_angstrom": 0.086, "dopants": {"Ge": {"effective_coordination_number": 3.97, "oxygen_bond_angstrom": 1.749, "share_of_its_oxygens_on_Si": 0.31, "share_of_its_oxygens_on_Hf": 0.44}, "Pm": {"effective_coordination_number": 5.0, "oxygen_bond_angstrom": 2.344, "share_of_its_oxygens_on_Si": 0.21, "share_of_its_oxygens_on_Hf": 0.58}}, "Si_O_Si_bridges": 44, "oxygens_on_one_Si": 8, "O_O_bonds": 0}, "structure_from_the_learned_potentials": {"cell_angstrom": [10.5, 10.5, 29.0], "elements": "O Si O Si O O O O O O Si O Si O O O O Si O Si O O O Si O O Si O O O O Si Si Si O O Si O Si O O O O O O O Si Si Si O Si O Si Si O Si O O O O Si O Si Si O O O O O O Si O O Hf O O O O O O O Hf O O Hf O O Hf Hf Hf Hf O O O O O Hf O O O O O Hf O Hf Hf Hf O Hf O Hf Hf O O O Hf O Hf Hf O O O O Hf O O O O O O Hf O O Hf O O Hf O O Hf Hf O O O O O Pm O O O O Pm Ge O Pm Ge O O O O O O Ge Pm O Ge", "tags": "1000110001011011010110111001100111110001110011100010011110000100000001001121121222111222111222112121122121211221121121122122122221122211211222111111111111111111111111", "positions_angstrom": [[10.008, 1.744, 12.26], [8.499, 0.38, 6.367], [6.005, 5.307, 7.959], [9.253, 5.872, 6.902], [8.986, 1.31, 14.93], [6.654, 3.627, 10.142], [2.183, 1.842, 8.147], [8.112, 10.235, 7.81], [0.698, 2.908, 6.227], [6.195, 8.815, 8.892], [9.8, 2.844, 7.074], [9.901, 6.671, 10.619], [0.995, 1.682, 9.294], [5.594, 0.103, 7.34], [1.17, 2.759, 10.532], [8.032, 10.436, 12.461], [1.512, 9.627, 7.816], [6.074, 7.812, 10.142], [10.091, 1.973, 8.411], [8.784, 7.353, 9.698], [4.271, 4.408, 9.536], [7.318, 10.379, 5.355], [6.976, 0.486, 10.012], [4.153, 5.513, 10.744], [6.333, 8.865, 11.422], [7.854, 5.862, 6.069], [1.434, 7.113, 6.052], [9.417, 4.212, 14.578], [2.883, 8.756, 9.696], [1.994, 0.681, 5.787], [9.397, 4.352, 7.44], [9.933, 5.91, 12.024], [2.086, 9.708, 10.777], [0.415, 3.042, 11.953], [8.66, 6.176, 13.028], [0.724, 6.381, 12.864], [5.011, 2.874, 6.152], [5.503, 6.865, 5.851], [4.252, 7.87, 5.859], [7.329, 6.782, 10.119], [3.071, 7.54, 13.48], [1.019, 0.238, 10.065], [9.069, 6.907, 8.165], [4.816, 9.271, 5.143], [8.732, 8.939, 10.204], [2.696, 5.993, 11.279], [6.138, 3.626, 11.751], [2.5, 8.381, 8.208], [2.096, 2.129, 6.543], [8.59, 2.023, 6.344], [2.069, 7.152, 12.302], [5.71, 4.23, 5.571], [5.738, 3.947, 8.835], [8.108, 4.872, 13.876], [1.416, 8.502, 11.642], [7.633, 9.833, 11.018], [9.973, 4.332, 11.7], [1.685, 7.072, 7.672], [0.053, 6.23, 5.934], [9.991, 10.393, 6.061], [1.025, 9.971, 6.286], [5.092, 4.883, 11.918], [6.66, 10.376, 8.522], [6.28, 5.552, 6.358], [3.852, 8.416, 7.326], [5.303, 1.534, 5.27], [3.381, 3.003, 6.118], [5.571, 2.79, 7.696], [1.128, 8.597, 5.458], [1.297, 3.387, 13.319], [5.718, 0.02, 5.717], [2.946, 6.941, 5.367], [6.318, 10.446, 18.072], [7.73, 8.888, 18.567], [6.391, 9.086, 22.037], [8.027, 1.749, 18.036], [2.776, 0.158, 18.189], [6.389, 3.839, 22.038], [5.828, 7.956, 18.941], [8.142, 3.513, 23.849], [8.141, 8.764, 23.85], [4.639, 4.953, 22.332], [5.076, 6.793, 16.128], [1.147, 0.235, 20.195], [9.653, 1.442, 19.597], [9.89, 9.087, 22.033], [1.148, 1.071, 23.797], [8.14, 10.202, 22.323], [1.032, 4.225, 17.993], [2.98, 1.318, 19.794], [7.705, 0.747, 16.378], [9.893, 1.112, 21.842], [4.642, 1.071, 23.796], [2.888, 3.84, 22.039], [4.346, 9.728, 16.374], [1.1, 7.777, 20.033], [4.642, 10.201, 22.324], [4.566, 10.437, 20.149], [1.138, 3.511, 23.857], [6.072, 0.94, 15.189], [7.226, 5.388, 15.127], [6.39, 6.363, 21.847], [2.89, 7.617, 23.428], [8.057, 7.606, 20.099], [2.89, 2.364, 23.424], [4.347, 3.852, 18.332], [9.891, 2.366, 23.425], [2.893, 5.337, 17.978], [1.109, 9.293, 18.595], [1.136, 8.764, 23.851], [1.14, 4.951, 22.331], [9.844, 6.616, 19.737], [3.251, 1.0, 14.705], [2.893, 1.117, 21.836], [8.238, 9.377, 16.557], [2.714, 6.469, 19.744], [4.636, 3.511, 23.852], [6.601, 6.172, 19.729], [4.527, 9.4, 18.358], [9.894, 3.836, 22.038], [8.133, 1.074, 23.794], [1.16, 5.228, 20.113], [1.146, 6.323, 23.8], [1.139, 10.203, 22.323], [10.436, 0.396, 17.907], [2.895, 6.367, 21.844], [2.889, 9.091, 22.042], [9.89, 6.363, 21.847], [8.142, 6.323, 23.802], [2.535, 2.981, 18.833], [6.655, 1.4, 19.711], [6.389, 1.113, 21.838], [4.642, 8.76, 23.85], [6.391, 7.615, 23.429], [7.325, 3.913, 12.848], [8.245, 5.171, 20.178], [9.891, 7.619, 23.426], [4.594, 5.365, 20.1], [8.089, 2.428, 20.416], [6.388, 2.366, 23.422], [8.142, 4.953, 22.329], [4.641, 6.32, 23.806], [4.521, 2.435, 16.918], [10.438, 3.078, 19.047], [7.736, 6.894, 17.473], [6.099, 4.927, 17.947], [9.781, 7.422, 16.157], [1.176, 5.738, 15.464], [4.897, 2.49, 19.694], [10.303, 5.813, 17.896], [1.164, 8.784, 16.551], [3.002, 7.37, 15.743], [0.67, 4.215, 14.775], [9.763, 8.319, 18.429], [1.022, 0.661, 15.792], [4.471, 0.975, 15.94], [8.102, 10.31, 20.061], [3.154, 0.055, 11.596], [4.768, 6.937, 10.249], [0.073, 9.941, 14.017], [5.49, 2.219, 12.103], [0.975, 3.17, 16.177], [6.504, 6.02, 16.589], [4.869, 0.299, 12.883], [3.028, 8.035, 18.459], [9.425, 0.548, 13.382]]}, "structure_after_r2SCAN": {"cell_angstrom": [10.5, 10.5, 29.0], "elements": "O Si O Si O O O O O O Si O Si O O O O Si O Si O O O Si O O Si O O O O Si Si Si O O Si O Si O O O O O O O Si Si Si O Si O Si Si O Si O O O O Si O Si Si O O O O O O Si O O Hf O O O O O O O Hf O O Hf O O Hf Hf Hf Hf O O O O O Hf O O O O O Hf O Hf Hf Hf O Hf O Hf Hf O O O Hf O Hf Hf O O O O Hf O O O O O O Hf O O Hf O O Hf O O Hf Hf O O O O O Pm O O O O Pm Ge O Pm Ge O O O O O O Ge Pm O Ge", "tags": "1000110001011011010110111001100111110001110011100010011110000100000001001121121222111222111222112121122121211221121121122122122221122211211222111111111111111111111111", "positions_angstrom": [[9.888, 1.815, 12.118], [8.499, 0.38, 6.367], [6.005, 5.307, 7.959], [9.253, 5.872, 6.902], [9.188, 0.868, 14.852], [6.695, 3.556, 10.066], [2.183, 1.842, 8.147], [8.112, 10.235, 7.81], [0.698, 2.908, 6.227], [6.162, 8.822, 8.903], [9.8, 2.844, 7.074], [9.815, 6.641, 10.707], [0.995, 1.635, 9.262], [5.594, 0.103, 7.34], [1.231, 2.727, 10.449], [8.174, 10.322, 12.401], [1.512, 9.627, 7.816], [6.049, 7.814, 10.152], [10.091, 1.973, 8.411], [8.763, 7.309, 9.707], [4.297, 4.401, 9.555], [7.318, 10.379, 5.355], [6.992, 0.477, 10.009], [4.204, 5.465, 10.796], [6.339, 8.881, 11.417], [7.854, 5.862, 6.069], [1.434, 7.113, 6.052], [9.569, 3.961, 14.558], [2.94, 8.791, 9.663], [1.994, 0.681, 5.787], [9.397, 4.352, 7.44], [9.986, 5.89, 12.107], [2.09, 9.683, 10.758], [0.483, 2.97, 11.854], [8.749, 5.974, 13.203], [0.748, 6.462, 12.925], [5.011, 2.874, 6.152], [5.503, 6.865, 5.851], [4.252, 7.87, 5.859], [7.29, 6.77, 10.105], [3.179, 7.514, 13.354], [1.0, 0.2, 10.051], [9.069, 6.907, 8.165], [4.816, 9.271, 5.143], [8.728, 8.903, 10.136], [2.715, 5.868, 11.32], [6.225, 3.522, 11.67], [2.5, 8.381, 8.208], [2.096, 2.129, 6.543], [8.59, 2.023, 6.344], [2.108, 7.117, 12.248], [5.71, 4.23, 5.571], [5.738, 3.947, 8.835], [8.234, 4.497, 13.772], [1.436, 8.396, 11.505], [7.672, 9.808, 10.977], [10.172, 4.351, 11.722], [1.685, 7.072, 7.672], [0.053, 6.23, 5.934], [9.991, 10.393, 6.061], [1.025, 9.971, 6.286], [5.222, 4.821, 11.905], [6.66, 10.376, 8.522], [6.28, 5.552, 6.358], [3.852, 8.416, 7.326], [5.303, 1.534, 5.27], [3.381, 3.003, 6.118], [5.571, 2.79, 7.696], [1.128, 8.597, 5.458], [1.454, 3.089, 13.173], [5.718, 0.02, 5.717], [2.946, 6.941, 5.367], [6.522, 9.606, 17.73], [7.958, 8.08, 18.229], [6.593, 8.209, 21.748], [8.236, 0.897, 17.801], [3.004, -0.642, 17.887], [6.59, 2.962, 21.749], [6.058, 7.135, 18.676], [8.343, 2.636, 23.56], [8.342, 7.887, 23.561], [4.84, 4.076, 22.043], [5.214, 6.322, 16.03], [1.37, -0.638, 19.915], [9.833, 0.592, 19.331], [10.091, 8.21, 21.745], [1.349, 0.194, 23.508], [8.341, 9.325, 22.035], [1.229, 3.41, 17.876], [3.204, 0.468, 19.511], [7.889, -0.01, 16.1], [10.094, 0.236, 21.554], [4.843, 0.194, 23.507], [3.089, 2.963, 21.75], [4.488, 8.968, 16.073], [1.313, 6.961, 19.736], [4.843, 9.324, 22.036], [4.778, 9.564, 19.836], [1.34, 2.634, 23.568], [6.232, 0.173, 14.891], [7.093, 4.604, 14.888], [6.592, 5.486, 21.558], [3.091, 6.74, 23.139], [8.276, 6.785, 19.773], [3.091, 1.487, 23.135], [4.566, 3.056, 18.159], [10.092, 1.49, 23.136], [3.09, 4.503, 17.773], [1.319, 8.515, 18.278], [1.337, 7.887, 23.562], [1.342, 4.074, 22.042], [10.055, 5.818, 19.46], [3.423, 0.495, 14.613], [3.094, 0.24, 21.548], [8.55, 8.663, 16.23], [2.922, 5.677, 19.458], [4.837, 2.634, 23.563], [6.805, 5.362, 19.48], [4.751, 8.537, 18.029], [10.095, 2.959, 21.749], [8.335, 0.197, 23.505], [1.376, 4.413, 19.845], [1.348, 5.446, 23.512], [1.34, 9.326, 22.034], [10.683, -0.36, 17.634], [3.096, 5.49, 21.555], [3.09, 8.214, 21.753], [10.091, 5.486, 21.558], [8.344, 5.446, 23.513], [2.764, 2.117, 18.516], [6.833, 0.553, 19.435], [6.59, 0.236, 21.549], [4.843, 7.884, 23.561], [6.593, 6.738, 23.14], [7.587, 3.696, 12.548], [8.443, 4.346, 19.88], [10.092, 6.742, 23.137], [4.795, 4.523, 19.852], [8.258, 1.577, 20.157], [6.59, 1.489, 23.133], [8.344, 4.076, 22.04], [4.842, 5.443, 23.517], [4.919, 1.6, 16.811], [10.685, 2.236, 18.939], [7.96, 6.19, 17.07], [6.235, 4.241, 17.673], [10.026, 6.637, 15.947], [1.456, 5.223, 15.256], [5.081, 1.671, 19.524], [10.494, 4.998, 17.63], [1.337, 8.118, 16.192], [3.165, 6.837, 15.455], [0.835, 3.708, 14.695], [9.99, 7.521, 18.132], [1.246, 0.033, 15.566], [4.687, 0.215, 15.771], [8.288, 9.459, 19.778], [3.138, 0.02, 11.585], [4.752, 6.933, 10.334], [0.497, 10.012, 13.525], [5.515, 2.166, 12.07], [1.116, 2.524, 15.965], [6.583, 5.389, 16.352], [4.928, 0.213, 12.732], [3.199, 7.231, 18.124], [9.625, 0.471, 13.188]]}, "notes_on_the_results": {"known_limit": "Where our DFT code holds a lanthanide's 4f shell in the core, it uses pslibrary's PAW files with an added f projector. That projector was set by agreement with VASP, so a repeat in VASP isn't wholly independent. "}, "run_times": ["melt and quench of 2 cells with the learned potential PET-MAD, 64 runs (166 atoms): 2,229 to 7,440 s each on 4 vCPUs (AMD EPYC, Intel Xeon).", "r²SCAN relaxation in our DFT code, 127 runs (166 atoms): 146 to 2,264 s each on 16 vCPUs (AMD EPYC, Intel Xeon).", "HSE06 single point in our DFT code, 4 runs (166 atoms): 524 to 1,050 s each on 16 vCPUs (AMD EPYC, Intel Xeon)."]}